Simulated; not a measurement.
{"formula": "K5Pu3O12", "space_group": "P-62m", "property": "relaxed structure and formation energy", "method": {"name": "r²SCAN", "program": "dft", "known_error": "On compounds of Pa to Cm in our tests, with or without rVV10, it missed over 50 measured formation enthalpies by 0.07 to 0.08 eV per atom and 147 volumes by 2.2% on average."}, "notes": ["A learned potential took the relaxation's first steps, and DFT finished it. No distortion of lower symmetry was looked for, except any that an order of spins or orbitals brings, so the crystal may be unstable against one.", "The values with spin–orbit coupling rest on a further run, with no atom moved and the spins started along c. All the others leave it out. With Pa to Cm we haven't tested the coupling's effect on the formation energy against measurement, and it can differ much between functionals and between programs.", "The hull is built from a list of measured and predicted phases of these elements, in the same method. Most of those were relaxed by a learned potential and then loosely by DFT, which in a few left the potential's cell as it was.", "In our tests the cohesive energies of Th to Cm missed by up to 1 eV per atom.", "The density takes Pu's mass number as 244.", "The states at the Fermi level are averaged over about 0.1 eV.", "A label such as K1 counts that element's sites, in the structure's order.", "The formation energy is relative to bcc K, distorted δ-Pu (not its usual form, antiferromagnetic in r²SCAN, unlike the real metal) and O₂ molecules.", "Our list of phases has no other structure of this formula, so none was compared.", "A partly filled 5f shell has several states in r²SCAN, and a calculation can end in one that is up to 0.1 eV per atom above the lowest, with another gap and another ranking of the magnetic orders.", "The moments on plutonium are the spins alone, without the orbital moment, which opposes the spin and is usually as large or larger. The real moments on plutonium, and their order, may be quite different, or they may vanish.", "Plutonium has no stable isotope, so this crystal is radioactive.", "r²SCAN can give a metal moments that are too large, or that the real one lacks, and can choose the wrong order."], "caution": "Some of these results are doubtful; see the notes after them.", "structure": {"cell": {"a": 10.675, "c": 3.452}, "sites": [["K", "2c", "1/3", "2/3", 0], ["K", "3f", 0.2831, 0, 0], ["Pu", "3g", 0.6597, 0, 0.5], ["O", "3f", 0.5367, 0, 0], ["O", "3f", 0.7817, 0, 0], ["O", "6k", 0.2007, 0.7643, 0.5]], "relaxed_in": "r²SCAN", "before_relaxation": {"source": "a calculated one from the Alexandria database", "space_group": "P-62m", "cell": {"a": 10.85, "c": 3.473}, "sites": [["K", "2c", "1/3", "2/3", 0], ["K", "3f", 0.2855, 0, 0], ["Pu", "3g", 0.662, 0, 0.5], ["O", "3f", 0.5415, 0, 0], ["O", "3f", 0.7817, 0, 0], ["O", "6k", 0.2006, 0.7661, 0.5]]}}, "values": {"formation_energy_eV_per_atom": -2.46, "energy_above_hull_meV_per_atom": 0, "cohesive_energy_eV_per_atom": 4.86, "band_gap_eV": 0.0, "states_at_fermi_level_per_eV_per_atom": 0.22, "unenhanced_sommerfeld_coefficient_mJ_per_K2_per_mol_of_atoms": 0.53, "density_g_per_cm3": 5.46, "volume_Å3_per_atom": 17.03, "magnetic_order": "ferromagnetic", "kind_of_order_is_decided_in_this_method": false, "net_moment_μB_per_formula_unit": 5.0, "formation_energy_with_spin_orbit_eV_per_atom": -2.533, "band_gap_with_spin_orbit_eV": 0.0, "states_at_fermi_level_with_spin_orbit_per_eV_per_atom": 0.27, "dimensions_of_bonding": 3, "is_polar": false, "nearest_neighbours_Å": {"Pu–O": 1.86, "K–O": 2.71}, "neighbours": {"K1": "9 O (6 at 2.75 and 3 at 3.11 Å)", "K2": "7 O (1 at 2.71, 2 at 2.74 and 4 at 2.81 Å)", "Pu": "6 O (2 at 1.86, 2 at 2.16 and 2 at 2.17 Å, the nearest two 177° apart) [PuO₆ octahedron, uneven bonds, angles 74 to 106°]", "O1": "2 Pu at 2.17 Å (105° apart) and 3 K (1 at 2.71 and 2 at 3.11 Å)", "O2": "2 Pu at 2.16 Å (106° apart) and 2 K at 2.74 Å", "O3": "1 Pu at 1.86 Å and 4 K (2 at 2.75 and 2 at 2.81 Å)"}, "shortest_distances_of_other_pairs_Å": {"K–K": 3.45, "Pu–Pu": 3.45, "K–Pu": 3.79}, "lowest_mixture_of_other_formulas": [{"formula": "K2PuO4", "space_group": "I4/mmm", "share_of_atoms": 0.7, "formation_energy_eV_per_atom": -2.475, "structure_is_from": "the Materials Project"}, {"formula": "K2Pu2O7", "space_group": "P-1", "share_of_atoms": 0.275, "formation_energy_eV_per_atom": -2.639, "structure_is_by_analogy": true}, {"formula": "O2", "space_group": "C2/m", "share_of_atoms": 0.025, "formation_energy_eV_per_atom": -0.028, "structure_is_from": "the Materials Project"}], "energy_above_that_mixture_meV_per_atom": -1}, "notes_on_the_results": {"notes": ["Through its 6 O, Pu shares edges with 2 Pu. That count leaves out K.", "The relaxed crystal is itself among the listed phases, one from Alexandria.", "The magnetic order is undecided, since the lowest states are too close to rank with confidence.", "Its electrons could fill whole bands, but these overlap the next by at least 0.84 eV. r²SCAN puts the filled 5f levels of plutonium too high and the empty ones too low, which can close a gap, and then makes its magnetic order unreliable. Such salts are usually insulators, so the real crystal may well have a gap."]}, "run_times": {"relaxation_and_ground_state": ["The learned potential PET-OMat, first guess at the structure, which DFT may not use (20 atoms): 10 s on 4 vCPUs (AMD EPYC).", "r²SCAN single point, 3 runs (20 atoms): from 37 s (90 k-points, light settings) to 88 s (90 k-points, spin-polarised, light settings) on 4 vCPUs (Intel Xeon), summing to 3.4 min.", "r²SCAN single point, 23 runs (spin-polarised): from 31 s (40 atoms, 45 k-points, light settings) to 28 min (80 atoms, 36 k-points, light settings) on 16 vCPUs (Intel Xeon), summing to 2.2 h.", "r²SCAN single point (40 atoms, 80 k-points, spin-polarised, light settings): 8.2 min on 32 vCPUs (Intel Xeon).", "r²SCAN relaxation, 2 runs (spin-polarised, 6 steps): 2.9 min (20 atoms, 176 k-points) and 5.5 min (40 atoms, 96 k-points) on 16 vCPUs (Intel Xeon).", "r²SCAN single point with band energies, 2 runs (20 atoms, 504 k-points, spin-polarised): 93 s (bands at 6 k-points) and 2.5 min (bands at 82 k-points) on 16 vCPUs (Intel Xeon).", "r²SCAN single point with density of states (20 atoms, 81 k-points, 648-point k-mesh for the density of states, spin-polarised): 57 s on 16 vCPUs (Intel Xeon).", "r²SCAN+SOC single point with density of states (20 atoms, 81 k-points, 648-point k-mesh for the density of states): 5.7 min on 16 vCPUs (Intel Xeon).", "Together these used 45 vCPU-hours."]}}